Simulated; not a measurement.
{"step": "SiH* → H* + Si*", "face": "tetragonal MoSi₂(112)", "about": "Part of a network of reactions for the thermal atomic layer deposition of MoSi2 on itself. The slab was cut from the crystal at rev-vdW-DF2's lattice (a = 3.215, c = 7.867 Å), and is 8.3 Å thick, with its lowest 57% of atoms held and Si outermost. In rev-vdW-DF2 it had the lowest surface energy of 19 endings of 9 low-index faces that aren't polar, each in its smallest cell, at chemical potentials midway between those of the film's equilibria with its two neighbouring solids. In rev-vdW-DF2's tests of this slab with Cl, CO and an adatom, a finer k-mesh than the energies' moved an energy of adsorption by up to 0.02 eV (1.8%), a wider cell (where the site was the same) by 0.03 eV (2.3%), and more held layers by 0.09 eV (7.4%), where the percentages are of those energies' mean size. Its outer atoms shift off their symmetric places, in patterns that lie within 0.02 eV a cell of one another. The film is taken to be this form of the crystal, though it may grow in another, or be amorphous.", "method": "Plane-wave PAW DFT in our DFT code. rev-vdW-DF2 made the structures and vibrations, from starts that learned potentials proposed, and r²SCAN+rVV10, optB88-vdW and RPBE are single points on those structures. optB88-vdW is close kin to rev-vdW-DF2, so their agreement shows little, and RPBE has no dispersion, so it binds large fragments too weakly. A star marks what is adsorbed. Each fragment is alone in its cell on a clean face, where a film that grows is crowded and rough. Energies are electronic, with no zero-point energy unless they say so. The slab is Mo24Si60, with its lowest 48 atoms held, in a cell of 1.24 nm² by 22.5 Å, with a dipole correction. Its k-mesh is 2×2 shifted for structures and 3×3 for energies, which are extrapolated from a Gaussian smearing of 0.2 eV. Each energy had a search for lower electronic states. rev-vdW-DF2's also tested for a magnet, and the other methods have spin only where it found one. Wavenumbers are with the slab held still, so by the reduced mass the stretch of a bond to one of its atoms is too low, by up to about half where that atom is much the lighter. Reactants and products are each at their lowest found, and apart, from runs that aren't among those timed here. Atoms count as bonded within 1.22 times the sum of their covalent radii plus 0.1 Å, and hollows of different stacking aren't told apart.", "search": "The learned potential PET-MAD began 18 scans and 40 guesses with the bonds half made, and refined the lowest, which it also tried at 24 other places. Another learned potential climbed from 32 copies of the lowest tops. DFT tried 3 of the lowest paths, and a lower one may exist. Moves between sites and conformers are taken to be faster than the step. One calculator jumped between all these structures, which is the likely cause of any warning on its trajectory's energy.", "known_errors": ["Against 15 barriers of small molecules on Ru, Rh, Ir and NiAl, derived from measurements (three are those of functionals that match molecular beams, one of them RPBE), the mean absolute error was 0.41 eV (46% of the mean size) in rev-vdW-DF2, 0.50 (55%) in r²SCAN+rVV10, 0.35 (39%) in optB88-vdW and 0.16 (18%) in RPBE. On average rev-vdW-DF2 put the 7 from the gas 0.56 eV (77%) too low, the 5 splittings on the surface 0.29 eV (31%) too low and the 3 recombinations 0.28 eV (22%) too high. In rev-vdW-DF2, 29 differences between them of over 0.2 eV (0.87 on average) were 58% off, and 86% had the right sign. So rev-vdW-DF2 missed our pass mark (0.2 eV and 25%, with differences under 50% off and 85% right in sign). RPBE met it. Trends between faces are barely tested. No measured case had a halogen, a precursor or a large ligand, or was on Mo or a silicide.", "A random 162 steps were searched again on PET-MAD alone, about three times as hard and from another seed. In rev-vdW-DF2 its top was over 0.1 eV lower (about 14% of a typical barrier) in 24, and that much higher in 11. Only 10 of the lower ones were converged saddles that lead to the products, and those were at most 0.5 eV lower.", "As a test of the program alone, VASP made r²SCAN+rVV10 single points on the same structures for 1099 steps of smaller fragments without spin. Its barriers differed from our DFT code's by a mean 0.004 eV (0.6% of their mean size), and by at most 0.03."], "outcome": "The top is a saddle that was converged on DFT's forces, with a negative curvature along its mode. DFT relaxations from its two sides gave the structures before and after it. Those could stop at 0.05 eV/Å, so either may be a shelf and no true minimum. The saddle's mode hardly changes the reacting Si–H distance, so it's mainly another motion, such as a turn, a slide or an approach to the slab.", "top_above_the_reactants_eV": {"rev-vdW-DF2": 0.44, "r²SCAN+rVV10": 0.53, "optB88-vdW": 0.46, "RPBE": 0.44, "range": "0.09 eV, 19% of their mean size (0.09 eV without RPBE)"}, "reaction_energy_eV": {"rev-vdW-DF2": -0.4, "r²SCAN+rVV10": -0.34, "optB88-vdW": -0.42, "RPBE": -0.44, "range": "0.10 eV, 25% of their mean size (0.08 eV without RPBE)", "signs": "agree"}, "rates": {"about": "By transition-state theory, at kT/h over the highest in free energy of the top and the two sides, with no tunnelling, diffusion or count of equivalent paths. Where two fragments meet, a constant is per site, and is to be multiplied by both coverages. The adsorbate's atoms vibrate harmonically on a rigid slab, with imaginary modes and those under 50 cm⁻¹ raised to that, which understates the entropy of what is loosely bound.", "°C": [200, 300, 400], "forward": {"rev-vdW-DF2_zero_point_change_to_the_top_eV": -0.05, "rev-vdW-DF2_prefactor_over_the_top_at_300_°C_per_s": "9.8e+12", "log10_rate_constant_per_s": {"rev-vdW-DF2": [8.8, 9.6, 10.1], "r²SCAN+rVV10": [7.9, 8.8, 9.5], "optB88-vdW": [8.6, 9.4, 10.0], "RPBE": [8.8, 9.6, 10.1], "range": [0.9, 0.8, 0.6], "range_without_RPBE": [0.9, 0.8, 0.6]}}, "backward": {"rev-vdW-DF2_zero_point_change_to_the_top_eV": -0.04, "rev-vdW-DF2_prefactor_over_the_top_at_300_°C_per_s": "6.8e+12", "log10_rate_constant_per_s": {"rev-vdW-DF2": [4.3, 5.8, 6.9], "r²SCAN+rVV10": [4.0, 5.6, 6.7], "optB88-vdW": [3.9, 5.5, 6.6], "RPBE": [3.9, 5.5, 6.6], "range": [0.4, 0.3, 0.3], "range_without_RPBE": [0.4, 0.3, 0.3]}}}, "in_rev-vdW-DF2": {"apart": {"SiH*": "Si to 1 Mo and 4 Si", "H*": "H to 1 Si", "Si*": "Si to 1 Mo and 4 Si"}, "along_the_path": {"before": {"eV_against_the_top_on_the_structures_mesh": -0.44, "parting_Si1–H2_Å": 1.5, "bonded": "Si to 1 Mo and 4 Si"}, "top": {"eV_against_the_top_on_the_structures_mesh": 0.0, "parting_Si1–H2_Å": 1.57, "bonded": "Si to 1 Mo and 4 Si"}, "after": {"eV_against_the_top_on_the_structures_mesh": -0.83, "parting_Si1–H2_Å": 3.13, "bonded": "Si to 2 Mo and 4 Si; H to 1 Si"}}, "at_the_top": {"bonds_to_the_slab_Å": {"Si1–Si(s)": [2.47, 2.55, 2.55, 2.57], "Si1–Mo(s)": [2.8]}, "own_bonds_Å": {"Si1–H2": 1.57}, "bader_charge_e": -0.14, "bader_charges_e": {"Si1": 0.41, "H2": -0.54}, "work_function_eV": {"clean": 4.58, "with_it": 4.54}, "d_band_centre_of_the_bonded_atoms_when_clean_eV": -0.28, "largest_move_of_a_slab_atom_Å": 0.64, "wavenumbers_cm-1": "547i 158 233 255 594 1722", "structure_Å": "Si1 0.00 0.00 0.67; H2 -1.08 0.21 1.79; Si(s) 0.38 -0.37 -1.82; Mo(s) -0.44 2.07 -1.17; Si(s) -1.26 -1.94 -0.45; Si(s) 1.93 1.18 -0.31; Si(s) -2.31 0.83 0.00"}}, "doubts": ["Some of these results are doubtful; see the notes after them."], "notes_on_the_results": {"doubts": ["SiH* moves distant atoms of the slab by up to 0.42 Å, so its energy may include a change of the face itself."]}, "run_times": ["a search for a fragment's poses with the learned potential PET-MAD (86 atoms): 144 s on 16 vCPUs (AMD EPYC).", "a search for a step's saddles with the learned potential PET-MAD (86 atoms): 892 s on 16 vCPUs (AMD EPYC).", "rev-vdW-DF2 search for a saddle and its ends in our DFT code, with the learned potential PET-MAD choosing the steps, 2 runs (86 atoms): 430 to 677 s each on 16 vCPUs (AMD EPYC).", "rev-vdW-DF2 relaxation of a slab in our DFT code (84 atoms): 23 s on 16 vCPUs (AMD EPYC).", "rev-vdW-DF2 single point on a slab in our DFT code, with a search for lower electronic states, 3 runs (84 to 86 atoms): 14 to 230 s each on 16 vCPUs (AMD EPYC).", "r²SCAN+rVV10 single point on a slab in our DFT code, with a search for lower electronic states, 2 runs (84 to 86 atoms): 67 to 89 s each on 16 vCPUs (AMD EPYC).", "optB88-vdW single point on a slab in our DFT code, with a search for lower electronic states, 2 runs (84 to 86 atoms): 36 to 37 s each on 16 vCPUs (AMD EPYC).", "RPBE single point on a slab in our DFT code, with a search for lower electronic states, 2 runs (84 to 86 atoms): 15 to 33 s each on 16 vCPUs (AMD EPYC).", "searches for saddles and their ends with a learned potential, and not DFT (86 atoms): 10 s on one shared H100.", "rev-vdW-DF2 force constants of an adsorbate by finite differences in our DFT code (86 atoms): 142 s on 16 vCPUs (AMD EPYC)."]}